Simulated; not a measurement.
{"formula": "SrLa2Au3", "space_group": "P4/mmm", "property": "orbital make-up of the electronic states", "method": {"name": "r²SCAN, with Löwdin's projections of the states", "program": "our DFT code", "known_error": "In our tests on 61 crystals, our DFT code and VASP agreed within 0.05 eV on a centre and 1 point on a share nine times in ten, but another choice of orbitals often changes a share by 10 to 60% of itself, and typically moves a centre by 0.1 eV, or by 0.3 for an early metal's d and 0.7 for a metal's p."}, "notes": ["Our DFT code projects the states on free atoms' orbitals, made orthogonal by Löwdin's method, and our own script averages over energy, so counts and shares are approximate.", "A shell's centre is the mean energy of the middle 80% of its filled states, over all its element's atoms, and its marks are the means around their 10% and 90% points. Its count includes its share of the bonds, so a formally empty shell has one too.", "Energies are from the Fermi level, and states are counted down to −12 eV, or −17 for La 5d. A shell may have gaps between its marks, so its centre is a mean and needn't be a level. Weight in a distant band can pull a mark far out, and the centre too.", "Densities of states are of both spins, and are converged to about 5%, except beside narrow peaks and in dips. Those at the Fermi level are averaged over about 0.1 eV, so beside a steep edge they take in its tail.", "The rest of the states lies in shells that aren't named, such as most elements' outer s, or in no orbital, as between the atoms. Most metals' empty p shells aren't projected on, so their neighbours' counts and shares take in part of that weight.", "The empty d shell of Sr is projected on for the shares, and not for the counts.", "The d shells of Sr and La are wide enough to take in part of the neighbours' states, so their weight in the filled states and at the Fermi level can be too high.", "The f shell of La is empty in the free atom, so its count is mixed in from other states, and its weight in the filled states and at the Fermi level depends much on the projection.", "These states are calculated without spin–orbit coupling, which would split Au 5d."], "values": {"filled_shells": {"La 5d": {"electrons_per_atom": 2.3, "centre_eV": -2.44, "lower_mark_eV": -5.3, "upper_mark_eV": -0.2}, "La 4f": {"electrons_per_atom": 0.2, "centre_eV": -2.27, "lower_mark_eV": -5.0, "upper_mark_eV": -0.1}, "Au 5d": {"electrons_per_atom": 9.6, "centre_eV": -4.78, "lower_mark_eV": -5.3, "upper_mark_eV": -4.1}}, "states_at_the_fermi_level_per_eV_per_atom": 0.73, "mean_states_per_eV_per_atom_in_ranges_from_the_fermi_level": {"−1.5 to 0 eV": 0.53, "−0.3 to 0 eV": 0.7, "0 to 0.3 eV": 0.69, "0 to 1.5 eV": 1.0}, "shares_at_the_fermi_level_percent": {"La 5d": 45, "Sr 4d": 13, "Au 5d": 6, "La 4f": 6, "the rest": 30}, "states_at_the_fermi_level_per_eV_per_atom_of_its_element": {"Sr 4d": 0.55, "La 5d": 0.98, "La 4f": 0.14, "Au 5d": 0.095}}, "structure": {"cell": {"a": 3.793, "c": 11.397}, "sites": [["Sr", "1a", 0, 0, 0], ["La", "2g", 0, 0, 0.3331], ["Au", "1d", 0.5, 0.5, 0.5], ["Au", "2h", 0.5, 0.5, 0.1843]], "relaxed_in": "r²SCAN", "starting_structure": "a calculated one from the Alexandria database"}, "ground_state": {"method": "r²SCAN", "program": "our DFT code", "energy_above_hull_meV_per_atom": 46, "magnetic_order": "none"}, "notes_on_the_results": {"notes": ["Within 1.5 eV of the Fermi level the density of states, per eV and atom and averaged over about 0.1 eV, is highest (1.97) at the upper end of that range. Within 1.5 eV of the Fermi level it is lowest (0.15) at the lower end of that range."]}, "run_times": {"this_property": ["Our DFT code, r²SCAN single point with density of states, 2 runs (6 atoms, 243 k-points, 1,734-point k-mesh for the density of states): 34 to 36 s each on 4 vCPUs (AMD EPYC).", "Of these, the runs added for the analysis of the shells (methods run: r²SCAN) used 2.4 vCPU-minutes.", "Of these, the runs added for the analysis of the Fermi level (methods run: r²SCAN) used 2.3 vCPU-minutes.", "A calculation may also rest on runs that weren't added for it."]}}